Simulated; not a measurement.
{"formula": "YNiGa2", "space_group": "Cmcm", "property": "dilute substitutional solute", "of": {"solute": "Mn"}, "method": {"name": "r²SCAN supercell, relaxed in a fixed cell and corrected for its strain", "program": "dft", "known_error": "In pure non-magnetic metals, plain r²SCAN missed 22 measured heats of solution by 0.13 eV on average and up to 0.5, 32 changes of volume by 0.6 Å³ and up to 3.8, with transition metals' the worst, and 18 bindings with a vacancy by 0.07 eV and up to 0.2, and all three heats at saturation were 0.3 to 0.7 eV too high; no compound was checked."}, "notes": ["One atom of Mn took the place of one of Ga or Ni or Y in a supercell of 48 atoms that repeats every 10.2 Å, and the atoms were relaxed in the fixed cell. Each of three unlike sites was calculated.", "The remaining notes are on the crystal's structure and ground state.", "A real form can lie above another if it is made at high pressure or temperature. DFT can also misrank two forms, as r²SCAN puts rutile above anatase, and hcp Co above bcc."], "structure": {"cell": {"a": 4.063, "b": 10.183, "c": 6.628}, "sites": [["Y", "4c", 0, 0.0684, 0.25], ["Ni", "4c", 0, 0.7879, 0.25], ["Ga", "8f", 0, 0.3504, 0.0551]], "relaxed_in": "r²SCAN", "starting_structure": "a measured one from the Crystallography Open Database"}, "values": {"replaces": "Ga", "heat_of_solution_from_its_element_eV": 0.18, "chemical_potential_of_the_replaced_atom_for_that_heat_from_its_element_eV": -0.81, "heat_of_solution_at_saturation_eV": 0.43, "change_of_volume_Å3_per_solute_atom": 2.0, "solute_moment_μB": 3.8}, "ground_state": {"method": "r²SCAN", "program": "dft", "energy_above_hull_meV_per_atom": 14, "magnetic_order": "none"}, "notes_on_the_results": {"notes": ["Its heat of solution on Ga is 0.18 eV, counted from antiferromagnetic δ-Mn (space group Im-3m, lower in r²SCAN than its usual form). That is for the growth of the host that favours the solute most, with a chemical potential, counted from the element at 0 K, of −0.81 eV for Ga, in equilibrium with solid YNiGa from the Materials Project. The heat would be 0.62 eV on Ni and 0.63 eV on Y, in the growth that favours each. So those differences needn't be site preferences. The Mn prefers the site of Ga to that of Ni by 0.58 eV where the host is grown poorest in Ga, the site of Ga to that of Ni by 0.32 eV where it is poorest in Ni, and the site of Ga to that of Ni by 0.11 eV where it is poorest in Y. At saturation the heat on Ga is 0.43 eV, with chemical potentials, counted from the elements at 0 K, of −0.12 eV for Mn and −0.68 eV for Ga, in equilibrium with solid Y₂NiGa₃ (structure by analogy) and solid MnNi from the Materials Project. That heat depends on how stable solid Y₂NiGa₃ really is, for which only a predicted structure was used. The higher the heat at saturation, the less dissolves.", "With the Mn on Ga, relaxing moves the nearest atoms: 3 Ni by 0.05 Å outwards on average; 1 Ga by under 0.01 Å. The Mn ends 0.09 Å off the site, and as nearest neighbours has 3 Ni at 2.48 to 2.51 Å and 3 Ga at 2.59 to 2.83 Å. By the cell's stress and the host's bulk modulus, each atom of Mn would swell the crystal by 2.0 Å³, or 11% of a mean atom's volume. The Mn has a moment of 3.76 μB. A real solute's may fluctuate or be screened, which this calculation can't show, and its size and heat depend on it. The cell has a net moment of 3.90 μB, along the solute's. The host's largest moments, up to 0.20 μB, are on 2 Ni at 2.5 Å from the solute's site.", "On Ni the Mn would change the volume by +5.8 Å³, has a moment of 3.43 μB, and has 6 Ga at 2.57 Å and 3 Y at 2.92 to 3.05 Å. On Y it would change the volume by −9.2 Å³, has a moment of 4.22 μB, and has 3 Ni at 2.70 to 2.99 Å and 10 Ga at 2.90 to 3.26 Å.", "No site between the atoms was calculated. Each cell was relaxed again after the Mn had been pushed 0.3 Å off its place, so that no symmetry could hold it. That gained no more than 0.02 eV. A lower form may still have been missed. Zero-point motion and the entropy of vibrations are left out.", "The remaining notes are on the crystal's structure and ground state.", "The crystal lies 14 meV per atom above another structure of this formula, one built by analogy with a form of SmNiGa₂, in space group Cmmm."]}, "run_times": {"this_property": ["Choice of a supercell: 3 s on 16 vCPUs (AMD EPYC).", "r²SCAN single point, 9 runs: from 27 s (8 atoms, 1,152 k-points) to 5.2 min (48 atoms, 192 k-points, spin-polarised) on 16 vCPUs (AMD EPYC), summing to 16 min.", "r²SCAN relaxation in a fixed cell, 12 runs (48 atoms, 3×3×3 k-mesh): from 37 s (4 steps) to 3.2 min (spin-polarised, 6 steps) on 16 vCPUs, summing to 20 min.", "Together these used 9.5 vCPU-hours.", "Its runs, timed or not, include those on the perfect crystal, but not any shared ones behind its elements' energies and its competing phases."]}}